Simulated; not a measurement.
{"series": "Guests at the coincidence interface of Cu(111) with N-terminated WC-type TaN(0001)", "what_changes": "the guest", "about": "These values are gathered from the members' own records, and the series may have further members that aren't given here. A pair of members is compared in the methods that have both. The methods disagree on it if two put it in opposite orders, each by more than any stated margin, and it's otherwise too close to tell if one is within that margin. Signs are counted likewise. A percentage is null where the mean size is within the margin. Agreement between methods doesn't show that they're right.", "quantities": [{"quantity": "segregation energy, in eV: the guest's lowest form at the interface less its lowest in the bulk, so negative where it's bound", "methods_and_checks": [{"for": ["H", "B", "C", "N", "O", "F", "Mg", "Al", "Si", "P", "S", "Cl", "Ti", "V", "Ni", "Zn", "Ga", "Ge", "Zr", "Nb", "Mo", "Ru", "Pd", "Ag", "In", "Sn", "Hf", "Ta", "W", "Re", "Pt", "Au", "Bi"], "about": "r²SCAN relaxations, from a learned potential's search, with the other methods as single points on those structures, scaled to their own lattices. They're at 0 K, with one guest in a small periodic cell. In our tests on 6 cases at interfaces, twice the area moved the lowest segregation energy by 0.04 eV on average (8% of the mean size, and at most 0.11 eV), and the change in the work of separation by 0.07 eV on average (8% of the mean size, and at most 0.18 eV). Harder searches on other potentials found a form over 0.05 eV lower, in the bulk or at the interface, in none of 20 random cases, and on the faces in 4 of 20. None of those tests had a compound wire or SiO2. Too few measurements could be compared to pass or fail our segregation energies at interfaces. Against the only one, a loosely measured enthalpy at Al's interface with Al₂O₃, r²SCAN bound the guest too weakly, by 57% of the measured size."}, {"for": ["Cr", "Mn", "Co"], "about": "r²SCAN relaxations, from a learned potential's search, with the other methods as single points on those structures, scaled to their own lattices. They're at 0 K, with one guest in a small periodic cell. In our tests on 6 cases at interfaces, twice the area moved the lowest segregation energy by 0.04 eV on average (8% of the mean size, and at most 0.11 eV), and the change in the work of separation by 0.07 eV on average (8% of the mean size, and at most 0.18 eV). Harder searches on other potentials found a form over 0.05 eV lower, in the bulk or at the interface, in none of 20 random cases, and on the faces in 4 of 20. None of those tests had a compound wire or SiO2. Too few measurements could be compared to pass or fail our segregation energies at interfaces. Against the only one, a loosely measured enthalpy at Al's interface with Al₂O₃, r²SCAN bound the guest too weakly, by 57% of the measured size."}], "members": [{"member": "H", "r²SCAN": -0.56, "PBEsol": -0.42, "RPBE": -0.58}, {"member": "B", "r²SCAN": -1.67, "PBEsol": -1.54, "RPBE": -1.35}, {"member": "C", "r²SCAN": -0.33, "PBEsol": -0.29, "RPBE": -0.32}, {"member": "N", "r²SCAN": -0.06, "PBEsol": -0.03, "RPBE": -0.11}, {"member": "O", "note": "In PBEsol, at the interface, there's no value. Another form or spin state lies over 0.05 eV below r²SCAN's lowest there, in that method.", "r²SCAN": -0.26, "RPBE": -0.45}, {"member": "F", "r²SCAN": -0.66, "PBEsol": -0.63, "RPBE": -0.69}, {"member": "Mg", "r²SCAN": -1.16, "PBEsol": -1.09, "RPBE": -1.13}, {"member": "Al", "r²SCAN": -0.68, "PBEsol": -0.69, "RPBE": -0.58}, {"member": "Si", "r²SCAN": -0.5, "PBEsol": -0.52, "RPBE": -0.48}, {"member": "P", "r²SCAN": -0.45, "PBEsol": -0.49, "RPBE": -0.38}, {"member": "S", "r²SCAN": -0.05, "PBEsol": -0.15, "RPBE": -0.01}, {"member": "Cl", "r²SCAN": -0.24, "PBEsol": -0.21, "RPBE": -0.42}, {"member": "Ti", "note": "In its lowest form at the interface the two sides have sheared by 0.4 Å, which one atom couldn't do to a wide interface, so its energy depends on the cell's coverage.", "r²SCAN": -3.12, "PBEsol": -3.01, "RPBE": -3.06}, {"member": "V", "note": "In its lowest form at the interface the two sides have sheared by 0.4 Å, which one atom couldn't do to a wide interface, so its energy depends on the cell's coverage.", "r²SCAN": -2.68, "PBEsol": -2.87, "RPBE": -2.81}, {"member": "Cr", "note": "In its lowest form at the interface the two sides have sheared by 0.4 Å, which one atom couldn't do to a wide interface, so its energy depends on the cell's coverage.", "r²SCAN": -1.31, "PBEsol": -1.56, "RPBE": -1.41}, {"member": "Mn", "r²SCAN": -0.92, "PBEsol": -1.01, "RPBE": -0.86}, {"member": "Co", "r²SCAN": -0.39, "PBEsol": -0.48, "RPBE": -0.41}, {"member": "Ni", "r²SCAN": -0.15, "PBEsol": -0.16, "RPBE": -0.1}, {"member": "Zn", "r²SCAN": -0.05, "PBEsol": -0.05, "RPBE": -0.06}, {"member": "Ga", "r²SCAN": -0.04, "PBEsol": -0.05, "RPBE": -0.07}, {"member": "Ge", "r²SCAN": -0.02, "PBEsol": -0.05, "RPBE": -0.06}, {"member": "Zr", "note": "A form that counts at the interface moves three or more of the host's atoms by over 0.6 Å in this narrow cell, so its energy may depend on the coverage. In its lowest form at the interface the two sides have sheared by 0.4 Å, which one atom couldn't do to a wide interface, so its energy depends on the cell's coverage.", "r²SCAN": -3.09, "PBEsol": -3.01, "RPBE": -3.1}, {"member": "Nb", "note": "A form that counts at the interface moves three or more of the host's atoms by over 0.6 Å in this narrow cell, so its energy may depend on the coverage. In its lowest form at the interface the two sides have sheared by 0.4 Å, which one atom couldn't do to a wide interface, so its energy depends on the cell's coverage.", "r²SCAN": -2.95, "PBEsol": -2.91, "RPBE": -2.97}, {"member": "Mo", "note": "In its lowest form at the interface the two sides have sheared by 0.4 Å, which one atom couldn't do to a wide interface, so its energy depends on the cell's coverage.", "r²SCAN": -2.17, "PBEsol": -2.22, "RPBE": -2.31}, {"member": "Ru", "r²SCAN": -0.24, "PBEsol": -0.31, "RPBE": -0.26}, {"member": "Pd", "r²SCAN": -0.02, "PBEsol": -0.03, "RPBE": -0.05}, {"member": "Ag", "r²SCAN": -0.04, "PBEsol": -0.06, "RPBE": -0.09}, {"member": "In", "r²SCAN": 0.01, "PBEsol": -0.01, "RPBE": -0.07}, {"member": "Sn", "r²SCAN": 0.07, "PBEsol": 0.04, "RPBE": -0.02}, {"member": "Hf", "note": "A form that counts at the interface moves three or more of the host's atoms by over 0.6 Å in this narrow cell, so its energy may depend on the coverage. In its lowest form at the interface the two sides have sheared by 0.5 Å, which one atom couldn't do to a wide interface, so its energy depends on the cell's coverage.", "r²SCAN": -3.06, "PBEsol": -2.96, "RPBE": -3.05}, {"member": "Ta", "note": "A form that counts at the interface moves three or more of the host's atoms by over 0.6 Å in this narrow cell, so its energy may depend on the coverage. In its lowest form at the interface the two sides have sheared by 0.5 Å, which one atom couldn't do to a wide interface, so its energy depends on the cell's coverage.", "r²SCAN": -3.03, "PBEsol": -2.94, "RPBE": -3.02}, {"member": "W", "note": "In its lowest form at the interface the two sides have sheared by 0.4 Å, which one atom couldn't do to a wide interface, so its energy depends on the cell's coverage.", "r²SCAN": -2.3, "PBEsol": -2.31, "RPBE": -2.39}, {"member": "Re", "r²SCAN": -0.93, "PBEsol": -1.01, "RPBE": -0.91}, {"member": "Pt", "r²SCAN": -0.01, "PBEsol": -0.02, "RPBE": -0.04}, {"member": "Au", "r²SCAN": -0.02, "PBEsol": -0.04, "RPBE": -0.07}, {"member": "Bi", "r²SCAN": 0.15, "PBEsol": 0.11, "RPBE": -0.01}], "agreement": {"margin": 0.05, "RPBE against r²SCAN": {"on_each_member's_sign": {"agree": 25, "disagree": 0, "too_close_to_tell": 11}, "on_each_pair's_order": {"agree": 541, "disagree": 5, "too_close_to_tell": 84}, "mean_difference": -0.0214, "mean_absolute_difference_as_percent_of_the_mean_size": 7.1, "mean_absolute_difference_in_changes_between_members_as_percent_of_their_mean_size": 8.1}, "PBEsol against r²SCAN": {"on_each_member's_sign": {"agree": 24, "disagree": 0, "too_close_to_tell": 11}, "on_each_pair's_order": {"agree": 530, "disagree": 3, "too_close_to_tell": 62}, "mean_difference": -0.00886, "mean_absolute_difference_as_percent_of_the_mean_size": 6.3, "mean_absolute_difference_in_changes_between_members_as_percent_of_their_mean_size": 7.4}}}, {"quantity": "change in the ideal work of separation, in eV for each guest, when the interface is parted into two free faces, with the guest on the face of the wire", "methods_and_checks": [{"for": ["H", "B", "C", "N", "O", "F", "Mg", "Al", "Si", "P", "S", "Cl", "Ti", "V", "Ni", "Zn", "Ga", "Ge", "Zr", "Nb", "Mo", "Ru", "Pd", "Ag", "In", "Sn", "Hf", "Ta", "W", "Re", "Pt", "Au", "Bi"], "about": "r²SCAN relaxations, from a learned potential's search, with the other methods as single points on those structures, scaled to their own lattices. They're at 0 K, with one guest in a small periodic cell. In our tests on 6 cases at interfaces, twice the area moved the lowest segregation energy by 0.04 eV on average (8% of the mean size, and at most 0.11 eV), and the change in the work of separation by 0.07 eV on average (8% of the mean size, and at most 0.18 eV). Harder searches on other potentials found a form over 0.05 eV lower, in the bulk or at the interface, in none of 20 random cases, and on the faces in 4 of 20. None of those tests had a compound wire or SiO2. This sort missed its lab check, of the sign of a guest's effect on adhesion. With the guest in the lowest form that counted on either face, r²SCAN (in some cases r²SCAN+rVV10) had the right sign in 12 of 13 cases where it lowers a measured adhesion, and in 6 of 11 where it raises one (3 of 11 before we found values on oxides' faces unsound, and stopped counting them). With the guest kept on the wire's face those were 9 of 13 and 9 of 11. Most of the measurements are loose, and a bare face can be far more reactive than a real one."}, {"for": ["Cr", "Mn", "Co"], "about": "r²SCAN relaxations, from a learned potential's search, with the other methods as single points on those structures, scaled to their own lattices. They're at 0 K, with one guest in a small periodic cell. In our tests on 6 cases at interfaces, twice the area moved the lowest segregation energy by 0.04 eV on average (8% of the mean size, and at most 0.11 eV), and the change in the work of separation by 0.07 eV on average (8% of the mean size, and at most 0.18 eV). Harder searches on other potentials found a form over 0.05 eV lower, in the bulk or at the interface, in none of 20 random cases, and on the faces in 4 of 20. None of those tests had a compound wire or SiO2. This sort missed its lab check, of the sign of a guest's effect on adhesion. With the guest in the lowest form that counted on either face, r²SCAN (in some cases r²SCAN+rVV10) had the right sign in 12 of 13 cases where it lowers a measured adhesion, and in 6 of 11 where it raises one (3 of 11 before we found values on oxides' faces unsound, and stopped counting them). With the guest kept on the wire's face those were 9 of 13 and 9 of 11. Most of the measurements are loose, and a bare face can be far more reactive than a real one."}], "members": [{"member": "H", "note": "So its faces are metastable, and the value of a guest that disturbs them is unsure by up to about 1.1 eV.", "r²SCAN": -0.21, "PBEsol": -0.25, "RPBE": -0.06}, {"member": "B", "note": "So its faces are metastable, and the value of a guest that disturbs them is unsure by up to about 1.1 eV.", "r²SCAN": 1.31, "PBEsol": 1.18, "RPBE": 1.15}, {"member": "C", "note": "So its faces are metastable, and the value of a guest that disturbs them is unsure by up to about 1.1 eV.", "r²SCAN": 0.05, "PBEsol": 0.0, "RPBE": 0.13}, {"member": "N", "note": "So its faces are metastable, and the value of a guest that disturbs them is unsure by up to about 1.1 eV.", "r²SCAN": -0.62, "PBEsol": -0.69, "RPBE": -0.58}, {"member": "O", "note": "In PBEsol, at the interface, there's no value. Another form or spin state lies over 0.05 eV below r²SCAN's lowest there, in that method. Relaxed again without the guest, the host of the form on the TaN ends in another form, 0.75 eV below the clean parted cell in r²SCAN. The guest's energies there count from that host. If it takes that form only once the guest has gone, they're too high by as much. In r²SCAN, on the faces, the cell without the guest is magnetic, which may be an artefact. So its faces are metastable, and the value of a guest that disturbs them is unsure by up to about 1.1 eV.", "r²SCAN": -1.62, "RPBE": -1.39}, {"member": "F", "note": "Relaxed again without the guest, the host of the form on the TaN ends in another form, 0.75 eV below the clean parted cell in r²SCAN. The guest's energies there count from that host. If it takes that form only once the guest has gone, they're too high by as much. In r²SCAN, on the faces, the cell without the guest is magnetic, which may be an artefact. So its faces are metastable, and the value of a guest that disturbs them is unsure by up to about 1.1 eV.", "r²SCAN": -1.77, "PBEsol": -1.86, "RPBE": -1.53}, {"member": "Mg", "note": "So its faces are metastable, and the value of a guest that disturbs them is unsure by up to about 1.1 eV.", "r²SCAN": 0.55, "PBEsol": 0.45, "RPBE": 0.77}, {"member": "Al", "note": "So its faces are metastable, and the value of a guest that disturbs them is unsure by up to about 1.1 eV.", "r²SCAN": 0.49, "PBEsol": 0.5, "RPBE": 0.56}, {"member": "Si", "note": "So its faces are metastable, and the value of a guest that disturbs them is unsure by up to about 1.1 eV.", "r²SCAN": 0.05, "PBEsol": 0.13, "RPBE": 0.18}, {"member": "P", "note": "So its faces are metastable, and the value of a guest that disturbs them is unsure by up to about 1.1 eV.", "r²SCAN": -0.56, "PBEsol": -0.4, "RPBE": -0.38}, {"member": "S", "note": "Relaxed again without the guest, the host of the form on the TaN ends in another form, 0.75 eV below the clean parted cell in r²SCAN. The guest's energies there count from that host. If it takes that form only once the guest has gone, they're too high by as much. In r²SCAN, on the faces, the cell without the guest is magnetic, which may be an artefact. So its faces are metastable, and the value of a guest that disturbs them is unsure by up to about 1.1 eV.", "r²SCAN": -2.16, "PBEsol": -1.81, "RPBE": -1.97}, {"member": "Cl", "note": "Relaxed again without the guest, the host of the form on the TaN ends in another form, 0.75 eV below the clean parted cell in r²SCAN. The guest's energies there count from that host. If it takes that form only once the guest has gone, they're too high by as much. In r²SCAN, on the faces, the cell without the guest is magnetic, which may be an artefact. So its faces are metastable, and the value of a guest that disturbs them is unsure by up to about 1.1 eV.", "r²SCAN": -3.57, "PBEsol": -3.37, "RPBE": -2.99}, {"member": "Ti", "note": "In its lowest form at the interface the two sides have sheared by 0.4 Å, which one atom couldn't do to a wide interface, so its energy depends on the cell's coverage. So its faces are metastable, and the value of a guest that disturbs them is unsure by up to about 1.1 eV.", "r²SCAN": 3.09, "PBEsol": 2.97, "RPBE": 3.04}, {"member": "V", "note": "In its lowest form at the interface the two sides have sheared by 0.4 Å, which one atom couldn't do to a wide interface, so its energy depends on the cell's coverage. So its faces are metastable, and the value of a guest that disturbs them is unsure by up to about 1.1 eV.", "r²SCAN": 2.68, "PBEsol": 2.88, "RPBE": 2.82}, {"member": "Cr", "note": "In its lowest form at the interface the two sides have sheared by 0.4 Å, which one atom couldn't do to a wide interface, so its energy depends on the cell's coverage. So its faces are metastable, and the value of a guest that disturbs them is unsure by up to about 1.1 eV.", "r²SCAN": 1.31, "PBEsol": 1.58, "RPBE": 1.43}, {"member": "Mn", "note": "So its faces are metastable, and the value of a guest that disturbs them is unsure by up to about 1.1 eV.", "r²SCAN": 0.78, "PBEsol": 1.06, "RPBE": 0.93}, {"member": "Co", "note": "So its faces are metastable, and the value of a guest that disturbs them is unsure by up to about 1.1 eV.", "r²SCAN": 0.41, "PBEsol": 0.55, "RPBE": 0.46}, {"member": "Ni", "note": "So its faces are metastable, and the value of a guest that disturbs them is unsure by up to about 1.1 eV.", "r²SCAN": 0.18, "PBEsol": 0.2, "RPBE": 0.14}, {"member": "Zn", "note": "So its faces are metastable, and the value of a guest that disturbs them is unsure by up to about 1.1 eV.", "r²SCAN": -0.2, "PBEsol": -0.21, "RPBE": -0.13}, {"member": "Ga", "note": "So its faces are metastable, and the value of a guest that disturbs them is unsure by up to about 1.1 eV.", "r²SCAN": -0.44, "PBEsol": -0.42, "RPBE": -0.29}, {"member": "Ge", "note": "So its faces are metastable, and the value of a guest that disturbs them is unsure by up to about 1.1 eV.", "r²SCAN": -0.8, "PBEsol": -0.71, "RPBE": -0.56}, {"member": "Zr", "note": "A form that counts at the interface moves three or more of the host's atoms by over 0.6 Å in this narrow cell, so its energy may depend on the coverage. In its lowest form at the interface the two sides have sheared by 0.4 Å, which one atom couldn't do to a wide interface, so its energy depends on the cell's coverage. So its faces are metastable, and the value of a guest that disturbs them is unsure by up to about 1.1 eV.", "r²SCAN": 2.7, "PBEsol": 2.68, "RPBE": 3.08}, {"member": "Nb", "note": "A form that counts at the interface moves three or more of the host's atoms by over 0.6 Å in this narrow cell, so its energy may depend on the coverage. In its lowest form at the interface the two sides have sheared by 0.4 Å, which one atom couldn't do to a wide interface, so its energy depends on the cell's coverage. So its faces are metastable, and the value of a guest that disturbs them is unsure by up to about 1.1 eV.", "r²SCAN": 2.91, "PBEsol": 2.87, "RPBE": 2.95}, {"member": "Mo", "note": "In its lowest form at the interface the two sides have sheared by 0.4 Å, which one atom couldn't do to a wide interface, so its energy depends on the cell's coverage. So its faces are metastable, and the value of a guest that disturbs them is unsure by up to about 1.1 eV.", "r²SCAN": 2.2, "PBEsol": 2.25, "RPBE": 2.35}, {"member": "Ru", "note": "So its faces are metastable, and the value of a guest that disturbs them is unsure by up to about 1.1 eV.", "r²SCAN": 0.4, "PBEsol": 0.47, "RPBE": 0.4}, {"member": "Pd", "note": "So its faces are metastable, and the value of a guest that disturbs them is unsure by up to about 1.1 eV.", "r²SCAN": -0.16, "PBEsol": -0.11, "RPBE": -0.07}, {"member": "Ag", "note": "Relaxed again without the guest, the host of the form on the TaN ends in another form, 0.75 eV below the clean parted cell in r²SCAN. The guest's energies there count from that host. If it takes that form only once the guest has gone, they're too high by as much. In r²SCAN, on the faces, the cell without the guest is magnetic, which may be an artefact. So its faces are metastable, and the value of a guest that disturbs them is unsure by up to about 1.1 eV.", "r²SCAN": -0.54, "PBEsol": -0.48, "RPBE": -0.41}, {"member": "In", "note": "So its faces are metastable, and the value of a guest that disturbs them is unsure by up to about 1.1 eV.", "r²SCAN": -1.24, "PBEsol": -1.19, "RPBE": -0.94}, {"member": "Sn", "note": "In r²SCAN, on the faces, the final single point has forces of up to 0.29 eV/Å, so the form may lie somewhat lower. So its faces are metastable, and the value of a guest that disturbs them is unsure by up to about 1.1 eV.", "r²SCAN": -1.56, "PBEsol": -1.47, "RPBE": -1.15}, {"member": "Hf", "note": "A form that counts at the interface moves three or more of the host's atoms by over 0.6 Å in this narrow cell, so its energy may depend on the coverage. In its lowest form at the interface the two sides have sheared by 0.5 Å, which one atom couldn't do to a wide interface, so its energy depends on the cell's coverage. So its faces are metastable, and the value of a guest that disturbs them is unsure by up to about 1.1 eV.", "r²SCAN": 2.96, "PBEsol": 2.86}, {"member": "Ta", "note": "A form that counts at the interface moves three or more of the host's atoms by over 0.6 Å in this narrow cell, so its energy may depend on the coverage. In its lowest form at the interface the two sides have sheared by 0.5 Å, which one atom couldn't do to a wide interface, so its energy depends on the cell's coverage. So its faces are metastable, and the value of a guest that disturbs them is unsure by up to about 1.1 eV.", "r²SCAN": 3.01, "PBEsol": 2.92, "RPBE": 3.01}, {"member": "W", "note": "In its lowest form at the interface the two sides have sheared by 0.4 Å, which one atom couldn't do to a wide interface, so its energy depends on the cell's coverage. So its faces are metastable, and the value of a guest that disturbs them is unsure by up to about 1.1 eV.", "r²SCAN": 2.34, "PBEsol": 2.35, "RPBE": 2.45}, {"member": "Re", "note": "So its faces are metastable, and the value of a guest that disturbs them is unsure by up to about 1.1 eV.", "r²SCAN": 1.04, "PBEsol": 1.12, "RPBE": 1.03}, {"member": "Pt", "note": "Relaxed again without the guest, the host of the form on the TaN ends in another form, 0.75 eV below the clean parted cell in r²SCAN. The guest's energies there count from that host. If it takes that form only once the guest has gone, they're too high by as much. In r²SCAN, on the faces, the cell without the guest is magnetic, which may be an artefact. So its faces are metastable, and the value of a guest that disturbs them is unsure by up to about 1.1 eV.", "r²SCAN": -0.15, "PBEsol": -0.1, "RPBE": -0.06}, {"member": "Au", "note": "Relaxed again without the guest, the host of the form on the TaN ends in another form, 0.75 eV below the clean parted cell in r²SCAN. The guest's energies there count from that host. If it takes that form only once the guest has gone, they're too high by as much. In r²SCAN, on the faces, the cell without the guest is magnetic, which may be an artefact. So its faces are metastable, and the value of a guest that disturbs them is unsure by up to about 1.1 eV.", "r²SCAN": -0.61, "PBEsol": -0.54, "RPBE": -0.44}, {"member": "Bi", "note": "So its faces are metastable, and the value of a guest that disturbs them is unsure by up to about 1.1 eV.", "r²SCAN": -2.93, "PBEsol": -2.72, "RPBE": -2.21}]}, {"quantity": "change in the ideal work of separation, in eV for each guest, when the interface is parted into two free faces, with the guest on the face of the other material", "methods_and_checks": [{"for": ["H", "B", "C", "N", "O", "F", "Mg", "Al", "Si", "P", "S", "Cl", "Ti", "V", "Ni", "Zn", "Ga", "Ge", "Zr", "Nb", "Mo", "Ru", "Pd", "Ag", "In", "Sn", "Hf", "Ta", "W", "Re", "Pt", "Au", "Bi"], "about": "r²SCAN relaxations, from a learned potential's search, with the other methods as single points on those structures, scaled to their own lattices. They're at 0 K, with one guest in a small periodic cell. In our tests on 6 cases at interfaces, twice the area moved the lowest segregation energy by 0.04 eV on average (8% of the mean size, and at most 0.11 eV), and the change in the work of separation by 0.07 eV on average (8% of the mean size, and at most 0.18 eV). Harder searches on other potentials found a form over 0.05 eV lower, in the bulk or at the interface, in none of 20 random cases, and on the faces in 4 of 20. None of those tests had a compound wire or SiO2. This sort missed its lab check, of the sign of a guest's effect on adhesion. With the guest in the lowest form that counted on either face, r²SCAN (in some cases r²SCAN+rVV10) had the right sign in 12 of 13 cases where it lowers a measured adhesion, and in 6 of 11 where it raises one (3 of 11 before we found values on oxides' faces unsound, and stopped counting them). With the guest kept on the wire's face those were 9 of 13 and 9 of 11. Most of the measurements are loose, and a bare face can be far more reactive than a real one."}, {"for": ["Cr", "Mn", "Co"], "about": "r²SCAN relaxations, from a learned potential's search, with the other methods as single points on those structures, scaled to their own lattices. They're at 0 K, with one guest in a small periodic cell. In our tests on 6 cases at interfaces, twice the area moved the lowest segregation energy by 0.04 eV on average (8% of the mean size, and at most 0.11 eV), and the change in the work of separation by 0.07 eV on average (8% of the mean size, and at most 0.18 eV). Harder searches on other potentials found a form over 0.05 eV lower, in the bulk or at the interface, in none of 20 random cases, and on the faces in 4 of 20. None of those tests had a compound wire or SiO2. This sort missed its lab check, of the sign of a guest's effect on adhesion. With the guest in the lowest form that counted on either face, r²SCAN (in some cases r²SCAN+rVV10) had the right sign in 12 of 13 cases where it lowers a measured adhesion, and in 6 of 11 where it raises one (3 of 11 before we found values on oxides' faces unsound, and stopped counting them). With the guest kept on the wire's face those were 9 of 13 and 9 of 11. Most of the measurements are loose, and a bare face can be far more reactive than a real one."}], "members": [{"member": "H", "note": "So its faces are metastable, and the value of a guest that disturbs them is unsure by up to about 1.1 eV.", "r²SCAN": -1.09, "PBEsol": -1.13, "RPBE": -0.94}, {"member": "B", "note": "So its faces are metastable, and the value of a guest that disturbs them is unsure by up to about 1.1 eV.", "r²SCAN": -1.3, "PBEsol": -1.43, "RPBE": -0.97}, {"member": "C", "note": "So its faces are metastable, and the value of a guest that disturbs them is unsure by up to about 1.1 eV.", "r²SCAN": -1.07, "PBEsol": -1.28, "RPBE": -0.65}, {"member": "N", "note": "So its faces are metastable, and the value of a guest that disturbs them is unsure by up to about 1.1 eV.", "r²SCAN": -0.9, "PBEsol": -0.71, "RPBE": -1.21}, {"member": "O", "note": "In PBEsol, at the interface, there's no value. Another form or spin state lies over 0.05 eV below r²SCAN's lowest there, in that method. Relaxed again without the guest, the host of the form on the TaN ends in another form, 0.75 eV below the clean parted cell in r²SCAN. The guest's energies there count from that host. If it takes that form only once the guest has gone, they're too high by as much. In r²SCAN, on the faces, the cell without the guest is magnetic, which may be an artefact. So its faces are metastable, and the value of a guest that disturbs them is unsure by up to about 1.1 eV.", "r²SCAN": -3.43, "RPBE": -3.59}, {"member": "F", "note": "Relaxed again without the guest, the host of the form on the TaN ends in another form, 0.75 eV below the clean parted cell in r²SCAN. The guest's energies there count from that host. If it takes that form only once the guest has gone, they're too high by as much. In r²SCAN, on the faces, the cell without the guest is magnetic, which may be an artefact. So its faces are metastable, and the value of a guest that disturbs them is unsure by up to about 1.1 eV.", "r²SCAN": -4.33, "PBEsol": -4.39, "RPBE": -4.24}, {"member": "Mg", "note": "So its faces are metastable, and the value of a guest that disturbs them is unsure by up to about 1.1 eV.", "r²SCAN": -1.11, "PBEsol": -0.99, "RPBE": -0.33}, {"member": "Al", "note": "So its faces are metastable, and the value of a guest that disturbs them is unsure by up to about 1.1 eV.", "r²SCAN": -0.54, "PBEsol": -0.35, "RPBE": 0.03}, {"member": "Si", "note": "So its faces are metastable, and the value of a guest that disturbs them is unsure by up to about 1.1 eV.", "r²SCAN": -0.83, "PBEsol": -0.76, "RPBE": -0.4}, {"member": "P", "note": "So its faces are metastable, and the value of a guest that disturbs them is unsure by up to about 1.1 eV.", "r²SCAN": -1.0, "PBEsol": -0.92, "RPBE": -0.61}, {"member": "S", "note": "Relaxed again without the guest, the host of the form on the TaN ends in another form, 0.75 eV below the clean parted cell in r²SCAN. The guest's energies there count from that host. If it takes that form only once the guest has gone, they're too high by as much. In r²SCAN, on the faces, the cell without the guest is magnetic, which may be an artefact. So its faces are metastable, and the value of a guest that disturbs them is unsure by up to about 1.1 eV.", "r²SCAN": -2.1, "PBEsol": -1.47, "RPBE": -2.35}, {"member": "Cl", "note": "Relaxed again without the guest, the host of the form on the TaN ends in another form, 0.75 eV below the clean parted cell in r²SCAN. The guest's energies there count from that host. If it takes that form only once the guest has gone, they're too high by as much. In r²SCAN, on the faces, the cell without the guest is magnetic, which may be an artefact. So its faces are metastable, and the value of a guest that disturbs them is unsure by up to about 1.1 eV.", "r²SCAN": -5.15, "PBEsol": -4.79, "RPBE": -4.79}, {"member": "Ti", "note": "In its lowest form at the interface the two sides have sheared by 0.4 Å, which one atom couldn't do to a wide interface, so its energy depends on the cell's coverage. So its faces are metastable, and the value of a guest that disturbs them is unsure by up to about 1.1 eV.", "r²SCAN": -1.07, "PBEsol": -0.93, "RPBE": -0.24}, {"member": "V", "note": "In its lowest form at the interface the two sides have sheared by 0.4 Å, which one atom couldn't do to a wide interface, so its energy depends on the cell's coverage. So its faces are metastable, and the value of a guest that disturbs them is unsure by up to about 1.1 eV.", "r²SCAN": -1.01, "PBEsol": -0.9, "RPBE": -0.31}, {"member": "Cr", "note": "In its lowest form at the interface the two sides have sheared by 0.4 Å, which one atom couldn't do to a wide interface, so its energy depends on the cell's coverage. So its faces are metastable, and the value of a guest that disturbs them is unsure by up to about 1.1 eV.", "r²SCAN": -0.91, "PBEsol": -0.92, "RPBE": -0.36}, {"member": "Mn", "note": "So its faces are metastable, and the value of a guest that disturbs them is unsure by up to about 1.1 eV.", "r²SCAN": -0.76, "PBEsol": -0.6, "RPBE": -0.22}, {"member": "Co", "note": "So its faces are metastable, and the value of a guest that disturbs them is unsure by up to about 1.1 eV.", "r²SCAN": -0.32, "PBEsol": -0.25, "RPBE": -0.04}, {"member": "Ni", "note": "So its faces are metastable, and the value of a guest that disturbs them is unsure by up to about 1.1 eV.", "r²SCAN": 0.15, "PBEsol": 0.11, "RPBE": 0.24}, {"member": "Zn", "note": "So its faces are metastable, and the value of a guest that disturbs them is unsure by up to about 1.1 eV.", "r²SCAN": 0.2, "PBEsol": 0.25, "RPBE": 0.48}, {"member": "Ga", "note": "So its faces are metastable, and the value of a guest that disturbs them is unsure by up to about 1.1 eV.", "r²SCAN": -0.42, "PBEsol": -0.38, "RPBE": -0.22}, {"member": "Ge", "note": "So its faces are metastable, and the value of a guest that disturbs them is unsure by up to about 1.1 eV.", "r²SCAN": -1.15, "PBEsol": -1.12, "RPBE": -0.76}, {"member": "Zr", "note": "A form that counts at the interface moves three or more of the host's atoms by over 0.6 Å in this narrow cell, so its energy may depend on the coverage. In its lowest form at the interface the two sides have sheared by 0.4 Å, which one atom couldn't do to a wide interface, so its energy depends on the cell's coverage. So its faces are metastable, and the value of a guest that disturbs them is unsure by up to about 1.1 eV.", "r²SCAN": -1.51, "PBEsol": -1.3, "RPBE": -0.5}, {"member": "Nb", "note": "A form that counts at the interface moves three or more of the host's atoms by over 0.6 Å in this narrow cell, so its energy may depend on the coverage. In its lowest form at the interface the two sides have sheared by 0.4 Å, which one atom couldn't do to a wide interface, so its energy depends on the cell's coverage. So its faces are metastable, and the value of a guest that disturbs them is unsure by up to about 1.1 eV.", "r²SCAN": -0.92, "PBEsol": -0.79, "RPBE": -0.2}, {"member": "Mo", "note": "In its lowest form at the interface the two sides have sheared by 0.4 Å, which one atom couldn't do to a wide interface, so its energy depends on the cell's coverage. So its faces are metastable, and the value of a guest that disturbs them is unsure by up to about 1.1 eV.", "r²SCAN": -0.87, "PBEsol": -0.75, "RPBE": -0.18}, {"member": "Ru", "note": "So its faces are metastable, and the value of a guest that disturbs them is unsure by up to about 1.1 eV.", "r²SCAN": 0.0, "PBEsol": 0.06, "RPBE": 0.3}, {"member": "Pd", "note": "So its faces are metastable, and the value of a guest that disturbs them is unsure by up to about 1.1 eV.", "r²SCAN": 1.22, "PBEsol": 1.28, "RPBE": 1.25}, {"member": "Ag", "note": "Relaxed again without the guest, the host of the form on the TaN ends in another form, 0.75 eV below the clean parted cell in r²SCAN. The guest's energies there count from that host. If it takes that form only once the guest has gone, they're too high by as much. In r²SCAN, on the faces, the cell without the guest is magnetic, which may be an artefact. So its faces are metastable, and the value of a guest that disturbs them is unsure by up to about 1.1 eV.", "r²SCAN": 0.27, "PBEsol": 0.54, "RPBE": -0.24}, {"member": "In", "note": "So its faces are metastable, and the value of a guest that disturbs them is unsure by up to about 1.1 eV.", "r²SCAN": -1.47, "PBEsol": -1.29, "RPBE": -1.17}, {"member": "Sn", "note": "In r²SCAN, on the faces, the final single point has forces of up to 0.29 eV/Å, so the form may lie somewhat lower. So its faces are metastable, and the value of a guest that disturbs them is unsure by up to about 1.1 eV.", "r²SCAN": -2.01, "PBEsol": -1.81, "RPBE": -1.4}, {"member": "Hf", "note": "A form that counts at the interface moves three or more of the host's atoms by over 0.6 Å in this narrow cell, so its energy may depend on the coverage. In its lowest form at the interface the two sides have sheared by 0.5 Å, which one atom couldn't do to a wide interface, so its energy depends on the cell's coverage. So its faces are metastable, and the value of a guest that disturbs them is unsure by up to about 1.1 eV.", "r²SCAN": -1.03, "PBEsol": -0.88, "RPBE": -0.12}, {"member": "Ta", "note": "A form that counts at the interface moves three or more of the host's atoms by over 0.6 Å in this narrow cell, so its energy may depend on the coverage. In its lowest form at the interface the two sides have sheared by 0.5 Å, which one atom couldn't do to a wide interface, so its energy depends on the cell's coverage. So its faces are metastable, and the value of a guest that disturbs them is unsure by up to about 1.1 eV.", "r²SCAN": -0.44, "PBEsol": -0.33, "RPBE": 0.25}, {"member": "W", "note": "In its lowest form at the interface the two sides have sheared by 0.4 Å, which one atom couldn't do to a wide interface, so its energy depends on the cell's coverage. So its faces are metastable, and the value of a guest that disturbs them is unsure by up to about 1.1 eV.", "r²SCAN": -0.49, "PBEsol": -0.31, "RPBE": 0.22}, {"member": "Re", "note": "So its faces are metastable, and the value of a guest that disturbs them is unsure by up to about 1.1 eV.", "r²SCAN": -0.47, "PBEsol": -0.36, "RPBE": -0.01}, {"member": "Pt", "note": "Relaxed again without the guest, the host of the form on the TaN ends in another form, 0.75 eV below the clean parted cell in r²SCAN. The guest's energies there count from that host. If it takes that form only once the guest has gone, they're too high by as much. In r²SCAN, on the faces, the cell without the guest is magnetic, which may be an artefact. So its faces are metastable, and the value of a guest that disturbs them is unsure by up to about 1.1 eV.", "r²SCAN": 2.09, "PBEsol": 2.49, "RPBE": 1.39}, {"member": "Au", "note": "Relaxed again without the guest, the host of the form on the TaN ends in another form, 0.75 eV below the clean parted cell in r²SCAN. The guest's energies there count from that host. If it takes that form only once the guest has gone, they're too high by as much. In r²SCAN, on the faces, the cell without the guest is magnetic, which may be an artefact. So its faces are metastable, and the value of a guest that disturbs them is unsure by up to about 1.1 eV.", "r²SCAN": -0.05, "PBEsol": 0.33, "RPBE": -0.53}, {"member": "Bi", "note": "So its faces are metastable, and the value of a guest that disturbs them is unsure by up to about 1.1 eV.", "r²SCAN": -2.97, "PBEsol": -2.85, "RPBE": -2.03}], "agreement": {"margin": 0.05, "RPBE against r²SCAN": {"on_each_member's_sign": {"agree": 28, "disagree": 3, "too_close_to_tell": 5}, "on_each_pair's_order": {"agree": 515, "disagree": 62, "too_close_to_tell": 53}, "mean_difference": 0.343, "mean_absolute_difference_as_percent_of_the_mean_size": 38.4, "mean_absolute_difference_in_changes_between_members_as_percent_of_their_mean_size": 34.5}, "PBEsol against r²SCAN": {"on_each_member's_sign": {"agree": 33, "disagree": 0, "too_close_to_tell": 2}, "on_each_pair's_order": {"agree": 544, "disagree": 7, "too_close_to_tell": 44}, "mean_difference": 0.127, "mean_absolute_difference_as_percent_of_the_mean_size": 13.1, "mean_absolute_difference_in_changes_between_members_as_percent_of_their_mean_size": 12.7}}}]}